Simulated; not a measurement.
{"material": "amorphous SiO₂/largely crystalline HfO₂ with an oxide layer of 75% La and 25% Al", "family": "dipole layers between amorphous silica and largely crystalline hafnia", "design": {"dopant": "La", "codopant": "Al", "share": 25}, "added_cations_1e14_per_cm2": {"Al": 1.81, "La": 5.44}, "method": "Learned potentials made this structure. NEP89 quenched the two films, and PET-MAD relaxed them, and then, with every mass set to 25 u, melted the middle of the stack at 5000 K, held it at 3200 K for 4.5 ps, cooled it to 1400 K in 9 ps and then to 100 K, and relaxed it. r²SCAN at 500 eV (PAW, Γ point, dipole correction) then relaxed it for up to 12 steps, towards 0.12 eV/Å. Atoms tagged 0 stayed where the potentials put them, and those tagged 2 moved as one body. The undoped stacks' and crystalline oxides' values were calculated beforehand in the DFT code, with the same PAW files. A threshold shift is the vacuum step of a blank, which is the same stack with a layer of HfO₂, less this stack's.", "check_against_measurements": "This method missed its check: for six elements, differences between mean shifts were 0.32 V off, where 0.25 was allowed and predicting no change gives 0.44. That supports a large change's direction, and not its size. The other quantities are unchecked. Measured with Al alone, in other stacks: +40 mV for each 10¹⁴/cm² (Suarez-Segovia et al., IEEE Electron Device Letters), and +0.12 V for 0.56 nm of its oxide (Zheng et al., IEEE Transactions on Electron Devices, 2022).", "limits": "There is no silicon channel, gate metal or fixed charge, and the layer was put at the interface by hand. The potentials have no explicit long-range electrostatics. PET-MAD's energies favour large dipoles more than r²SCAN's do, so it probably exaggerates differences between layers. The slab's free faces can set its gap. The melt's height is fixed by an assumed volume for each oxide, which the added thickness mostly repeats.", "note": "This is one small glass. Its step scatters from glass to glass by 0.6 to 1.2 V, depending on the layer, so only the mean of many is a prediction. A state's shares are as the DFT code divides it among the atoms, and another division would give other shares.", "zero_of_the_shifts": "The blank only adds HfO₂ to HfO₂, which should shift nothing, yet its vacuum step lies 0.26 ± 0.05 V from that of the stack with no layer, for an unknown cause. So the zero of these shifts is unsure by about that much, and those from the blank were mostly more negative than the measured ones.", "threshold_shift_of_all_cells_V": {"mean": -0.486, "standard_error": 0.073, "cells": 128, "mean_from_the_stack_with_no_layer": -0.221}, "r2SCAN": {"vacuum_step_hafnia_less_silica_eV": 0.291, "slab_gap_eV": 3.718, "highest_filled_state_shares": {"O": 0.95, "Si": 0.0, "Hf": 0.04, "La": 0.0, "Al": 0.0}, "lowest_empty_state_shares": {"O": 0.5, "Si": 0.27, "Hf": 0.01, "La": 0.22, "Al": 0.0}, "threshold_shift_V": -2.113, "largest_force_left_eV_per_angstrom": 0.561, "dopants": {"Al": {"effective_coordination_number": 3.96, "oxygen_bond_angstrom": 1.742, "share_of_its_oxygens_on_Si": 0.62, "share_of_its_oxygens_on_Hf": 0.38}, "La": {"effective_coordination_number": 5.23, "oxygen_bond_angstrom": 2.426, "share_of_its_oxygens_on_Si": 0.29, "share_of_its_oxygens_on_Hf": 0.79}}, "Si_O_Si_bridges": 42, "oxygens_on_one_Si": 12, "O_O_bonds": 0}, "structure_from_the_learned_potentials": {"cell_angstrom": [10.5, 10.5, 29.0], "elements": "O O Si O O O O O O Si Si Si Si O O Si O Si O O O Si Si O O Si O O Si O O O O Si O Si Si O O Si O O O O O O O O Si O O O Si O O O O Si Si Si Si O Si Si O O O O O Si O O Hf O O Hf O Hf Hf O O O Hf Hf O O Hf O Hf O Hf O O O Hf O Hf O O O O O Hf O O O O O O O O O O O O O O O O Hf O O Hf Hf O O O Hf O O Hf Hf O O O Hf O O Hf Hf O Hf Hf Hf La O La O La O La O O O O Al O Al O O La O O La", "tags": "11001001010010001110111011101010100111100110100101100101011000010011101021212121212121112222221211111221222211121111211111121122221122221221212211111111111111111111", "positions_angstrom": [[0.636, 7.413, 11.834], [4.424, 8.548, 9.817], [0.344, 5.976, 6.111], [9.718, 9.804, 5.3], [2.023, 2.867, 12.447], [4.152, 6.838, 7.798], [7.251, 0.693, 5.184], [10.311, 4.941, 11.056], [0.529, 8.757, 7.418], [8.312, 9.921, 10.62], [0.458, 9.596, 8.79], [3.5, 6.407, 6.371], [5.324, 5.472, 11.951], [6.832, 5.11, 6.661], [0.654, 3.058, 7.843], [5.507, 4.121, 6.53], [7.011, 10.176, 9.663], [1.341, 8.863, 11.497], [8.288, 5.145, 9.23], [6.113, 8.684, 7.804], [1.595, 1.832, 10.247], [5.177, 3.589, 9.648], [9.073, 4.169, 10.309], [4.323, 5.068, 5.914], [4.427, 0.547, 14.246], [4.913, 0.63, 12.717], [1.758, 5.279, 17.869], [5.189, 3.599, 8.038], [0.517, 2.091, 9.104], [5.562, 2.706, 5.658], [6.712, 5.479, 12.706], [8.28, 10.356, 7.387], [8.397, 0.976, 11.28], [6.818, 10.139, 8.07], [4.544, 0.043, 5.268], [2.82, 2.292, 11.17], [0.728, 5.934, 16.762], [8.139, 8.893, 11.803], [1.532, 9.081, 9.894], [5.759, 1.071, 5.821], [3.595, 9.379, 7.418], [4.783, 7.042, 11.99], [6.272, 2.439, 10.054], [9.48, 6.137, 7.041], [2.744, 9.528, 15.953], [8.721, 3.647, 7.391], [3.735, 7.748, 5.409], [2.888, 8.702, 12.042], [0.486, 8.895, 5.784], [9.711, 2.75, 9.808], [8.093, 3.519, 11.498], [1.92, 6.02, 6.589], [4.563, 8.34, 8.222], [1.596, 5.386, 13.191], [1.916, 9.595, 5.339], [5.513, 4.997, 10.385], [0.292, 7.362, 5.215], [4.405, 8.503, 11.412], [7.202, 2.116, 11.335], [8.717, 0.44, 5.916], [3.476, 9.358, 5.79], [0.119, 4.393, 5.632], [10.071, 3.192, 6.627], [0.326, 5.871, 12.317], [9.642, 1.796, 5.914], [0.574, 0.648, 8.414], [3.745, 1.075, 11.677], [3.704, 3.203, 10.181], [4.213, 4.587, 12.679], [8.234, 5.179, 7.528], [9.557, 9.501, 9.656], [5.866, 0.78, 7.417], [6.709, 5.95, 22.289], [0.549, 10.484, 17.842], [4.96, 7.063, 21.998], [9.674, 0.463, 16.254], [6.707, 4.577, 23.761], [6.404, 4.301, 18.872], [1.461, 3.286, 23.389], [5.486, 8.002, 15.313], [3.21, 4.577, 23.76], [7.112, 7.427, 17.57], [8.46, 8.536, 23.385], [2.846, 1.138, 15.666], [1.462, 9.792, 21.803], [5.102, 9.602, 18.311], [8.506, 6.9, 18.854], [1.611, 6.976, 15.875], [3.208, 5.95, 22.287], [3.209, 9.827, 23.761], [10.21, 0.703, 22.285], [10.21, 4.58, 23.762], [3.21, 2.136, 23.816], [6.71, 7.386, 23.814], [1.275, 8.758, 17.066], [1.461, 4.541, 21.806], [1.505, 6.436, 19.527], [10.089, 5.872, 20.168], [5.04, 5.808, 18.013], [8.068, 0.008, 17.51], [8.778, 0.324, 14.433], [8.458, 4.541, 21.807], [8.46, 3.286, 23.389], [8.962, 8.637, 19.507], [10.21, 2.138, 23.813], [3.209, 7.386, 23.812], [4.96, 1.815, 21.999], [10.21, 7.389, 23.813], [4.273, 5.64, 15.396], [4.665, 1.267, 16.937], [6.572, 0.549, 20.096], [8.458, 9.791, 21.801], [6.572, 4.123, 16.848], [10.065, 0.867, 20.143], [2.991, 3.089, 14.961], [2.238, 8.086, 18.754], [8.459, 7.066, 21.998], [3.259, 6.037, 20.202], [7.681, 2.903, 19.514], [8.6, 3.989, 16.227], [10.44, 6.994, 17.778], [8.656, 4.877, 18.236], [1.33, 1.402, 19.15], [6.709, 0.7, 22.289], [0.879, 1.089, 15.047], [3.108, 0.839, 20.001], [10.209, 9.829, 23.755], [1.461, 8.536, 23.385], [4.959, 9.788, 21.804], [1.461, 1.818, 21.998], [8.408, 10.477, 19.504], [4.85, 1.007, 19.036], [4.961, 4.539, 21.804], [6.71, 2.136, 23.815], [6.71, 9.827, 23.76], [4.96, 8.534, 23.388], [4.876, 3.061, 18.975], [8.459, 1.817, 21.998], [3.209, 0.7, 22.29], [6.057, 6.257, 16.209], [1.459, 7.066, 21.997], [9.331, 3.862, 19.901], [10.209, 5.952, 22.29], [4.961, 3.285, 23.387], [3.416, 7.504, 14.46], [7.748, 5.801, 15.217], [6.048, 10.022, 16.239], [9.326, 2.322, 16.848], [9.346, 8.561, 13.667], [6.211, 1.636, 12.536], [4.866, 7.646, 19.465], [0.497, 9.918, 12.368], [8.669, 3.506, 14.209], [10.391, 4.888, 15.961], [0.569, 3.19, 19.396], [2.785, 4.066, 13.508], [5.293, 9.621, 12.175], [8.094, 5.083, 13.63], [2.266, 1.961, 17.453], [6.912, 6.034, 20.026], [10.17, 1.771, 13.208], [9.485, 6.088, 13.193], [10.177, 8.976, 15.831], [3.652, 3.986, 17.082]]}, "structure_after_r2SCAN": {"cell_angstrom": [10.5, 10.5, 29.0], "elements": "O O Si O O O O O O Si Si Si Si O O Si O Si O O O Si Si O O Si O O Si O O O O Si O Si Si O O Si O O O O O O O O Si O O O Si O O O O Si Si Si Si O Si Si O O O O O Si O O Hf O O Hf O Hf Hf O O O Hf Hf O O Hf O Hf O Hf O O O Hf O Hf O O O O O Hf O O O O O O O O O O O O O O O O Hf O O Hf Hf O O O Hf O O Hf Hf O O O Hf O O Hf Hf O Hf Hf Hf La O La O La O La O O O O Al O Al O O La O O La", "tags": "11001001010010001110111011101010100111100110100101100101011000010011101021212121212121112222221211111221222211121111211111121122221122221221212211111111111111111111", "positions_angstrom": [[1.018, 7.111, 11.107], [4.422, 8.628, 9.788], [0.344, 5.976, 6.111], [9.718, 9.804, 5.3], [2.13, 2.902, 12.437], [4.152, 6.838, 7.798], [7.251, 0.693, 5.184], [10.299, 4.743, 11.022], [0.529, 8.757, 7.418], [8.327, 9.892, 10.66], [0.458, 9.596, 8.79], [3.5, 6.407, 6.371], [5.436, 5.532, 11.887], [6.832, 5.11, 6.661], [0.654, 3.058, 7.843], [5.507, 4.121, 6.53], [7.036, 10.148, 9.666], [1.39, 8.673, 11.396], [8.269, 5.145, 9.215], [6.113, 8.684, 7.804], [1.466, 1.928, 10.304], [5.172, 3.587, 9.641], [9.017, 4.103, 10.258], [4.323, 5.068, 5.914], [4.35, 0.692, 14.15], [4.871, 0.692, 12.625], [2.233, 5.74, 17.371], [5.189, 3.599, 8.038], [0.449, 2.084, 9.09], [5.562, 2.706, 5.658], [6.828, 5.491, 12.623], [8.28, 10.356, 7.387], [8.412, 0.967, 11.282], [6.818, 10.139, 8.07], [4.544, 0.043, 5.268], [2.803, 2.321, 11.105], [1.085, 6.497, 16.48], [8.118, 8.946, 11.903], [1.6, 9.235, 9.871], [5.759, 1.071, 5.821], [3.595, 9.379, 7.418], [4.987, 7.104, 11.867], [6.232, 2.393, 10.024], [9.48, 6.137, 7.041], [2.918, 10.075, 16.138], [8.721, 3.647, 7.391], [3.735, 7.748, 5.409], [2.933, 8.634, 12.015], [0.486, 8.895, 5.784], [9.568, 2.676, 9.684], [8.069, 3.466, 11.458], [1.92, 6.02, 6.589], [4.563, 8.34, 8.222], [1.519, 5.398, 13.04], [1.916, 9.595, 5.339], [5.584, 4.986, 10.331], [0.292, 7.362, 5.215], [4.44, 8.511, 11.372], [7.195, 2.082, 11.285], [8.717, 0.44, 5.916], [3.476, 9.358, 5.79], [0.119, 4.393, 5.632], [10.071, 3.192, 6.627], [0.405, 5.931, 12.032], [9.642, 1.796, 5.914], [0.574, 0.648, 8.414], [3.743, 1.079, 11.528], [3.66, 3.241, 10.103], [4.293, 4.681, 12.568], [8.234, 5.179, 7.528], [9.563, 9.467, 9.672], [5.866, 0.78, 7.417], [6.985, 6.657, 22.133], [0.861, 11.12, 17.849], [5.236, 7.771, 21.842], [9.946, 0.998, 16.25], [6.984, 5.284, 23.605], [6.718, 5.014, 18.727], [1.738, 3.994, 23.233], [5.973, 8.737, 15.201], [3.487, 5.285, 23.604], [7.614, 7.991, 17.354], [8.737, 9.244, 23.229], [2.973, 1.604, 15.641], [1.739, 10.499, 21.646], [5.382, 10.259, 18.202], [8.876, 7.524, 18.785], [1.801, 7.686, 15.651], [3.485, 6.657, 22.13], [3.486, 10.534, 23.605], [10.486, 1.411, 22.129], [10.486, 5.287, 23.606], [3.486, 2.844, 23.66], [6.986, 8.094, 23.658], [1.434, 9.255, 17.211], [1.738, 5.248, 21.649], [1.811, 6.401, 19.272], [10.36, 6.428, 20.05], [5.382, 6.486, 17.833], [8.305, 0.731, 17.478], [8.866, 0.78, 14.51], [8.734, 5.249, 21.65], [8.737, 3.993, 23.232], [9.387, 9.331, 19.27], [10.486, 2.845, 23.657], [3.485, 8.093, 23.655], [5.236, 2.522, 21.842], [10.486, 8.096, 23.657], [4.641, 6.405, 15.22], [4.903, 1.898, 16.742], [6.867, 1.203, 19.97], [8.735, 10.498, 21.645], [6.9, 4.809, 16.649], [10.24, 1.92, 19.937], [3.214, 3.483, 14.829], [2.42, 8.286, 18.696], [8.736, 7.773, 21.841], [3.562, 6.476, 20.066], [7.901, 3.553, 19.411], [8.947, 4.566, 16.148], [10.768, 7.356, 17.645], [8.926, 5.438, 18.172], [1.636, 2.235, 19.023], [6.986, 1.408, 22.132], [1.027, 1.562, 14.923], [3.383, 1.574, 19.854], [10.486, 10.537, 23.598], [1.737, 9.244, 23.229], [5.236, 10.495, 21.648], [1.738, 2.525, 21.842], [8.717, 11.148, 19.433], [5.148, 1.662, 18.911], [5.237, 5.246, 21.647], [6.987, 2.844, 23.658], [6.987, 10.535, 23.604], [5.237, 9.241, 23.231], [5.23, 3.704, 18.746], [8.736, 2.524, 21.841], [3.486, 1.408, 22.133], [6.431, 6.94, 16.061], [1.736, 7.774, 21.84], [9.612, 4.353, 19.832], [10.485, 6.659, 22.133], [5.237, 3.992, 23.231], [3.742, 8.365, 14.519], [8.074, 6.504, 14.92], [6.406, 10.768, 16.119], [9.702, 2.942, 16.795], [9.22, 8.76, 13.935], [6.199, 1.652, 12.503], [4.94, 8.266, 19.306], [0.491, 9.483, 12.442], [8.893, 3.983, 14.144], [10.629, 5.524, 15.705], [1.055, 4.162, 19.219], [2.818, 4.26, 13.32], [5.249, 9.652, 12.204], [8.282, 5.51, 13.479], [2.522, 2.633, 17.327], [7.181, 6.744, 19.884], [10.167, 2.163, 13.155], [9.603, 6.48, 12.809], [10.301, 9.505, 15.991], [4.175, 4.508, 16.7]]}, "run_times": ["melt and quench of 2 cells with the learned potential PET-MAD, 64 runs (164 atoms): 2,437 to 4,564 s each on 4 vCPUs (AMD EPYC, Intel Xeon).", "r²SCAN relaxation, 128 runs (164 atoms): 139 to 1,220 s each on 16 vCPUs (AMD EPYC, Intel Xeon).", "HSE06 single point, 4 runs (164 atoms): 522 to 1,167 s each on 16 vCPUs (AMD EPYC, Intel Xeon)."]}